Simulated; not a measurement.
{"formula": "Ga2Se3", "space_group": "Cc", "property": "orbital make-up of the electronic states", "method": {"name": "r²SCAN, with Löwdin's projections of the states", "program": "our DFT code", "known_error": "In our tests on 61 crystals, our DFT code and VASP agreed within 0.05 eV on a centre and 1 point on a share nine times in ten, but another choice of orbitals often changes a share by 10 to 60% of itself, and typically moves a centre by 0.1 eV, or by 0.3 for an early metal's d and 0.7 for a metal's p."}, "notes": ["Our DFT code projects the states on free atoms' orbitals, made orthogonal by Löwdin's method, and our own script averages over energy, so counts and shares are approximate.", "A shell's centre is the mean energy of the middle 80% of its filled states, over all its element's atoms, and its marks are the means around their 10% and 90% points. Its count includes its share of the bonds, so a formally empty shell has one too.", "Energies are from the valence-band top, and states are counted down to −17 eV. A shell may have gaps between its marks, so its centre is a mean and needn't be a level. Weight in a distant band can pull a mark far out, and the centre too.", "The shares of the highest filled and the lowest empty state are means over any states that are degenerate with them. Those within 0.3 eV can differ, since a flatter band nearby can outweigh that state.", "The rest of the states lies in shells that aren't named, such as most elements' outer s, or in no orbital, as between the atoms.", "These states are calculated without spin–orbit coupling, which would split Se 4p.", "The remaining notes are on the crystal's structure and ground state.", "The gap in r²SCAN is typically 20 to 30% too narrow, by our tests."], "caution": "The crystal's structure or ground state is in some doubt; see the notes after the results.", "values": {"filled_shells": {"Ga 4s": {"electrons_per_atom": 1.0, "centre_eV": -7.22, "lower_mark_eV": -13.5, "upper_mark_eV": -4.3}, "Ga 4p": {"electrons_per_atom": 1.7, "centre_eV": null, "lower_mark_eV": null, "upper_mark_eV": -1.8}, "Se 4p": {"electrons_per_atom": 4.4, "centre_eV": -2.63, "lower_mark_eV": -5.9, "upper_mark_eV": -0.6}}, "shares_within_0.3_eV_of_the_valence_band_top_percent": {"Se 4p": 94, "Ga 4p": 3, "Ga 4s": 1, "the rest": 3}, "shares_within_0.3_eV_of_the_conduction_band_bottom_percent": {"Ga 4s": 43, "Se 4p": 36, "Ga 4p": 5, "the rest": 16}, "shares_of_the_highest_filled_state_percent": {"Se 4p": 96, "Ga 4p": 1, "the rest": 2}, "shares_of_the_lowest_empty_state_percent": {"Ga 4s": 46, "Se 4p": 32, "Ga 4p": 4, "the rest": 17}}, "structure": {"cell": {"a": 6.727, "b": 11.827, "c": 6.695, "beta": 108.64}, "sites": [["Ga", "4a", 0, 0.0852, 0], ["Ga", "4a", 0.0321, 0.2512, 0.5035], ["Se", "4a", 0.1341, 0.4146, 0.3634], ["Se", "4a", 0.145, 0.2566, 0.8899], ["Se", "4a", 0.1619, 0.0781, 0.3851]], "relaxed_in": "r²SCAN", "starting_structure": "a measured one from the Crystallography Open Database"}, "ground_state": {"method": "r²SCAN", "program": "our DFT code", "energy_above_hull_meV_per_atom": 0, "magnetic_order": "none"}, "notes_on_the_results": {"notes": ["Part of Ga 4p lies far down, among the s bands, which pull its lower mark down to −13.2 eV, and can pull its centre too, which comes out at −5.59 eV, so neither is given as a value.", "The remaining notes are on the crystal's structure and ground state.", "Only estimates put some other structures of this formula higher, so one may still be lower. They rest partly on a stored DFT result in VASP's r²SCAN, shifted by a fit to the scale of our DFT code's r²SCAN, and partly on a structure that a learned potential relaxed, and DFT didn't."]}, "run_times": {"this_property": ["Our DFT code, r²SCAN single point with density of states (10 atoms, 100 k-points, 900-point k-mesh for the density of states): 69 s on 16 vCPUs (Intel Xeon)."]}}